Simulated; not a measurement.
{"formula": "GaTi4N3", "space_group": "P6_3/mmc", "property": "Bader charges", "method": {"name": "r²SCAN, with Bader's analysis of the density", "program": "our DFT code", "known_error": "In our tests on over 100 crystals, our DFT code's and VASP's mean charges of an element differed by 0.01 e in the median, and by about 0.3 e at most, in perchlorates, where our DFT code's match a calculation with all the electrons."}, "notes": ["Sites are numbered by element in the order of the structure's list, and are given only where an element's atoms differ by 0.05 e or more.", "A Bader charge is not an oxidation state: in a salt it's usually smaller, and in an alloy it also counts how the atoms share the space.", "Our own script averages the atoms' charges, and gives any maximum of the density on a bond between two like atoms of a non-metal or metalloid to those atoms.", "Electrons between the atoms, as in an electride, count as an atom's unless the density has a maximum there."], "caution": "The crystal's structure or ground state is in some doubt; see the notes after the results.", "structure": {"cell": {"a": 2.988, "c": 23.089}, "sites": [["Ga", "2c", "1/3", "2/3", 0.25], ["Ti", "4e", 0, 0, 0.156], ["Ti", "4f", "1/3", "2/3", 0.0545], ["N", "2a", 0, 0, 0], ["N", "4f", "1/3", "2/3", 0.6066]], "relaxed_in": "r²SCAN", "starting_structure": "a calculated one, made by putting other elements into a structure from the Materials Project or the Crystallography Open Database and relaxing it with the learned potential PET-OMat"}, "values": {"mean_charges_e": {"Ga": -0.98, "Ti": 1.63, "N": -1.85}, "charges_of_unlike_sites_e": {"Ti1": 1.45, "Ti2": 1.82, "N1": -1.8, "N2": -1.87}, "mean_basin_volumes_Å3": {"Ga": 20.6, "Ti": 8.7, "N": 11.2}}, "ground_state": {"method": "r²SCAN", "program": "our DFT code", "energy_above_hull_meV_per_atom": 0, "magnetic_order": "none"}, "notes_on_the_results": {"notes": ["The remaining notes are on the crystal's structure and ground state.", "The ground state's bands, in r²SCAN, touch or overlap only slightly, and that functional can close a real gap."]}, "run_times": {"this_property": ["Our DFT code, r²SCAN single point with Bader charges (16 atoms, 867 k-points): 8 s on 16 vCPUs (AMD EPYC)."]}}